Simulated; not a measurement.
{"series": "Substitutes for P, and its vacancy, at the 30° Shockley partial (P core) in InP", "what_changes": "the defect", "about": "These values are gathered from the members' own records, and the series may have further members that aren't given here. A pair of members is compared in the methods that have both. The methods disagree on it if two put it in opposite orders, each by more than any stated margin, and it's otherwise too close to tell if one is within that margin. Signs are counted likewise. A percentage is null where the mean size is within the margin. Agreement between methods doesn't show that they're right.", "quantities": [{"quantity": "the binding energy at the best place found, with the Fermi level at mid-gap unless a note says otherwise, in eV (positive for attraction)", "methods_and_checks": ["Plane-wave PAW DFT, on periodic arrays of dislocations 1 to 4 nm apart. r²SCAN relaxed the structures, and the other methods are single points. This kind of calculation missed its small check against measurements. In Si, r²SCAN binds neutral O 44% and neutral B 90% more strongly than measured, and neutral Au 53% more weakly, though measurements average over sites. A weaker check of sites, mostly against images of nitride alloys, passed with 9 of 10: in eight cases in GaN, AlN and diamond (four from one experiment) r²SCAN puts the solute on the observed side of the core, as its size alone would, and in GaN it picks the dislocation that gathers more Al, but not the one that gathers more Mg. Binding energies in other hosts, and the charge levels, are unchecked."], "members": [{"member": "vacancy", "note": "Its charge is −1 at the core and +1 in the perfect crystal. Its record lists doubts.", "r²SCAN": 1.19, "HSE06": 0.94, "dielectric-dependent r²SCAN hybrid": 1.15}, {"member": "C", "note": "Its charge is −1 at the core and −1 in the perfect crystal. Its record lists doubts.", "r²SCAN": 0.37, "HSE06": 0.4, "dielectric-dependent r²SCAN hybrid": 0.4}, {"member": "N", "r²SCAN": 0.49, "HSE06": 0.52, "dielectric-dependent r²SCAN hybrid": 0.52}, {"member": "O", "note": "Its charge is −1 at the core and +1 in the perfect crystal. Its record lists doubts.", "r²SCAN": 1.03, "HSE06": 0.9, "dielectric-dependent r²SCAN hybrid": 1.07}, {"member": "Si", "note": "Its charge is −1 at the core and −1 in the perfect crystal. Its record lists doubts.", "r²SCAN": 0.71, "HSE06": 0.73, "dielectric-dependent r²SCAN hybrid": 0.74}, {"member": "S", "note": "Its charge is +1 at the core and +1 in the perfect crystal. Its record lists doubts.", "r²SCAN": 0.04, "HSE06": 0.03, "dielectric-dependent r²SCAN hybrid": 0.03}, {"member": "Ga", "r²SCAN": 1.3, "HSE06": 1.41, "dielectric-dependent r²SCAN hybrid": 1.34}, {"member": "Ge", "note": "Its charge is −1 at the core and −1 in the perfect crystal. Its record lists doubts.", "r²SCAN": 0.63, "HSE06": 0.65, "dielectric-dependent r²SCAN hybrid": 0.65}, {"member": "As", "r²SCAN": 0.09, "HSE06": 0.09, "dielectric-dependent r²SCAN hybrid": 0.09}, {"member": "Se", "note": "Its charge is +1 at the core and +1 in the perfect crystal. Its record lists doubts.", "r²SCAN": -0.03, "HSE06": -0.04, "dielectric-dependent r²SCAN hybrid": -0.04}, {"member": "In", "note": "Its charge is 0 at the core and +1 in the perfect crystal.", "r²SCAN": 1.53, "HSE06": 1.51, "dielectric-dependent r²SCAN hybrid": 1.53}, {"member": "Sb", "r²SCAN": 0.27, "HSE06": 0.27, "dielectric-dependent r²SCAN hybrid": 0.28}, {"member": "Te", "note": "Its charge is +1 at the core and +1 in the perfect crystal. Its record lists doubts.", "r²SCAN": 0.1, "HSE06": 0.1, "dielectric-dependent r²SCAN hybrid": 0.1}, {"member": "Bi", "r²SCAN": 0.35, "HSE06": 0.36, "dielectric-dependent r²SCAN hybrid": 0.36}], "agreement": {"margin": 0.03, "all methods": {"on_each_member's_sign": {"agree": 12, "disagree": 0, "too_close_to_tell": 2}, "on_each_pair's_order": {"agree": 89, "disagree": 0, "too_close_to_tell": 2}}, "HSE06 against r²SCAN": {"on_each_member's_sign": {"agree": 12, "disagree": 0, "too_close_to_tell": 2}, "on_each_pair's_order": {"agree": 89, "disagree": 0, "too_close_to_tell": 2}, "mean_difference": -0.0143, "mean_absolute_difference_as_percent_of_the_mean_size": 7.9, "mean_absolute_difference_in_changes_between_members_as_percent_of_their_mean_size": 13.6}, "dielectric-dependent r²SCAN hybrid against r²SCAN": {"on_each_member's_sign": {"agree": 12, "disagree": 0, "too_close_to_tell": 2}, "on_each_pair's_order": {"agree": 89, "disagree": 0, "too_close_to_tell": 2}, "mean_difference": 0.0107, "mean_absolute_difference_as_percent_of_the_mean_size": 3.3, "mean_absolute_difference_in_changes_between_members_as_percent_of_their_mean_size": 4.4}}}]}